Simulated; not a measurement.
{"formula": "Rb2NaCu2Br6", "space_group": "C2/m", "property": "band gap", "method": {"name": "HSE06, without phonons or spin–orbit coupling", "program": "dft", "known_error": "In our tests HSE06 and r²SCAN disagreed on which magnets are half-metals, as on Co₂MnSi and Co₂FeSi, and we have no test of one spin's gap against measurement."}, "notes": ["HSE06 exaggerates a metal's splitting of the spins, and can make a half-metal of one that really has no such gap, or no moments.", "The calculation keeps the crystal's symmetry, so it could miss a gap that needs orbitals or charges to order, or atoms to pair.", "The remaining notes are on the crystal's structure and ground state.", "r²SCAN binds monovalent Cu in halides too weakly against divalent Cu and the metal, by 0.3 to 0.5 eV for each Cu atom in our tests against measurement. So it makes the real CuCl, CuBr and CuI unstable, and halides with less Cu too stable.", "Without a U, r²SCAN+rVV10 can turn an insulating oxide or halide with moments into a metal.", "r²SCAN+rVV10 can give a metal moments that are too large, or that the real one lacks, and can choose the wrong order."], "caution": "The crystal's structure or ground state is in some doubt; see the notes after the results.", "values": {"band_gap_eV": 0.0, "gap_of_one_spin_eV": 4.32, "sizes_of_the_largest_moments_within_atomic_spheres_μB": {"Cu": 0.29}}, "structure": {"cell": {"a": 13.416, "b": 7.359, "c": 8.042, "beta": 119.77}, "sites": [["Rb", "4i", 0.2269, 0, 0.719], ["Na", "2a", 0, 0, 0], ["Cu", "4i", 0.4463, 0, 0.296], ["Br", "4i", 0.2487, 0, 0.1623], ["Br", "8j", 0.0545, 0.2474, 0.3123]], "relaxed_in": "r²SCAN+rVV10", "starting_structure": "a calculated one from the Alexandria database"}, "ground_state": {"method": "r²SCAN+rVV10", "program": "dft", "energy_above_hull_meV_per_atom": 47, "band_gap_eV": 0.0, "magnetic_order": "ferromagnetic", "kind_of_order_is_decided_in_this_method": false}, "notes_on_the_results": {"notes": ["It is a half-metal in HSE06: the majority spin has a gap of 4.32 eV, with the Fermi level about 1.0 eV above the gap's lower edge.", "In r²SCAN+rVV10 it is a half-metal too.", "The remaining notes are on the crystal's structure and ground state.", "The magnetic order is undecided, since the lowest states are too close to rank with confidence.", "The ground state's Fermi level lies about 0.3 eV below a gap of about 2.7 eV, with 1 hole between them for every 11 atoms."]}, "run_times": {"this_property": ["HSE06 single point with band energies (11 atoms, 48 k-points, bands at 7 k-points, spin-polarised): 80 s on 16 vCPUs (Intel Xeon).", "PBEsol+U single point (11 atoms, 2×2×2 k-mesh, spin-polarised): 16 s on 4 vCPUs (Intel Xeon).", "HSE06 single point (11 atoms, 48 k-points, spin-polarised): 61 s on 16 vCPUs (Intel Xeon).", "Together these used 39 vCPU-minutes."]}}